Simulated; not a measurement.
{"formula": "RbSn2(PO4)3", "space_group": "R-3", "property": "Mössbauer parameters", "of": {"nucleus": "119Sn"}, "method": {"name": "r²SCAN", "program": "dft", "known_error": "In our tests its isomer shifts missed 27 measured ones by 0.12 mm/s on average, and its splittings were typically a quarter off, and too large for tin(II)."}, "notes": ["The parameters are for atoms at rest. Velocities are for the γ ray of 23.87 keV. The splitting has the sign of eQVzz, for the excited level's tabulated quadrupole moment Q of −132 mb (Stone, IAEA, INDC(NDS)-0833, 2021). A site's number counts its element's sites in the structure's order.", "The isomer shift is against CaSnO₃ or SnO₂, from the density at the nucleus by a straight line that is fitted to the measured shifts of 27 sites. How well it ranks similar crystals hasn't been tested.", "Spin–orbit coupling is left out, which can move the gradients at and beside Sn. In our tests it moved some heavy elements' by next to nothing, and Bi's in Bi₂Se₃ by over half.", "The remaining notes are on the crystal's structure and ground state.", "The gap in r²SCAN is typically 20 to 30% too narrow, by our tests."], "structure": {"cell": {"a": 8.332, "c": 24.115}, "sites": [["Rb", "3a", 0, 0, 0], ["Rb", "3b", 0, 0, 0.5], ["Sn", "6c", 0, 0, 0.1493], ["Sn", "6c", 0, 0, 0.3443], ["P", "18f", 0.0017, 0.2894, 0.2505], ["O", "18f", 0.0299, 0.8265, 0.0955], ["O", "18f", 0.0392, 0.2174, 0.1965], ["O", "18f", 0.0743, 0.8557, 0.3964], ["O", "18f", 0.0896, 0.8593, 0.7042]], "relaxed_in": "r²SCAN", "starting_structure": "a measured one from the Crystallography Open Database"}, "values": {"sites": {"Sn1": {"isomer_shift_mm_per_s": -0.32, "quadrupole_splitting_mm_per_s": 0.25, "Vzz_1e21_V_per_m2": -3.01, "asymmetry": 0, "Vzz_axis": "along c"}, "Sn2": {"isomer_shift_mm_per_s": -0.27, "quadrupole_splitting_mm_per_s": 0.17, "Vzz_1e21_V_per_m2": -2.07, "asymmetry": 0, "Vzz_axis": "along c"}}, "mean_isomer_shift_mm_per_s": -0.29}, "ground_state": {"method": "r²SCAN", "program": "dft", "energy_above_hull_meV_per_atom": 0, "magnetic_order": "none"}, "notes_on_the_results": {"notes": ["By Löwdin's projections, Sn1's valence shell holds 0.73 s and 1.38 p electrons, of which the p orbital along the axis of Vzz holds 0.47 electrons, and the two across it 0.45 each on average; Sn2's valence shell holds 0.74 s and 1.38 p electrons, of which the p orbital along the axis of Vzz holds 0.47 electrons, and the two across it 0.45 each on average. These counts move charge from anions to cations, so they compare only between sites with like neighbours, and to about 0.03 electron. In our tests an imbalance of under 0.2 electron followed the gradient poorly. In a few test crystals an s electron was worth about +3.6 mm/s of shift, and a p electron −0.4."]}, "run_times": {"this_property": ["r²SCAN single point with electric field gradients (36 atoms, 98 k-points): 19 s on 16 vCPUs (AMD EPYC).", "r²SCAN single point (36 atoms, 98 k-points): 14 s on 16 vCPUs (AMD EPYC).", "Together these used 8.8 vCPU-minutes."]}}